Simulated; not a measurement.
{"formula": "CrTiF6", "space_group": "I4/mmm", "property": "magnetic ordering temperature, exchange couplings and magnons", "method": {"name": "r²SCAN+U (U = 1 eV on Cr and 1.4 eV on Ti) fit to collinear orders' energies, with a classical Monte Carlo", "program": "The DFT code and UppASD 6.0.2", "known_error": "On oxides and fluorides with a U it was mostly too low, and came within a quarter of the measured ordering temperature for 7 of 9 in our first test but only 1 of 11 in a second, where it gave 0.1 to 2 times the measured one, and it was far too high for a ferromagnetic iodide."}, "notes": ["These values belong to the calculated collinear order, which may well not be the real one, and another order would have others.", "The couplings are from the energies of collinear orders, with the relaxed crystal held. 14 runs were made, in cells of up to 32 atoms. The k-meshes have 36 to 72 points.", "The model leaves out anisotropy, which can hold a collinear order against a small gain.", "The Curie–Weiss temperature is much rougher than an ordering temperature, and can have the wrong sign where couplings compete.", "A coupling's neighbours are the number of such pairs that an atom of its first site has, on average.", "With the same couplings, quantum spins S would have mean-field and Curie–Weiss temperatures (S + 1)/S times as large as these classical ones.", "With a U the couplings and magnons may still be too strong. Classical spins order too low, which can hide that in the temperature.", "The remaining notes are on the crystal's structure and ground state.", "In our tests on five chlorides and bromides, the gap in r²SCAN with a U was up to 1.5 eV too narrow. We have tested no fluoride, whose gap may be several eV too narrow.", "r²SCAN+U can choose the wrong magnetic order, or give one to a crystal that really has none.", "With a U, an order of the d orbitals can distort a crystal far more than it really does."], "caution": "Some of these results are doubtful; see the notes after them.", "structure": {"cell": {"a": 5.491, "c": 8.235}, "sites": [["Cr", "2a", 0, 0, 0], ["Ti", "2b", 0, 0, 0.5], ["F", "4e", 0, 0, 0.2755], ["F", "8h", 0.2563, 0.2563, 0]], "relaxed_in": "r²SCAN+U (U = 1 eV on Cr and 1.4 eV on Ti)", "starting_structure": "a guess, made by putting other elements into another crystal's structure, and relaxing or resizing it with learned potentials"}, "values": {"neel_temperature_K": null, "mean_field_temperature_K": null, "curie_weiss_temperature_K": -3.7, "model_keeps_the_order": false, "magnon_bandwidth_meV": null, "mean_spins_with_what_they_induce_μB": {"Cr": 4.0}, "chief_couplings": [{"pair": "Cr–Cr", "distance_Å": 5.49, "neighbours": 4, "spins": "opposed", "J_meV": -0.28}, {"pair": "Cr–Cr", "distance_Å": 5.66, "neighbours": 8, "spins": "half opposed", "J_meV": -0.04}, {"pair": "Cr–Cr", "distance_Å": 7.77, "neighbours": 2, "spins": "parallel", "J_meV": 0.39}, {"pair": "Cr–Cr", "distance_Å": 7.77, "neighbours": 2, "spins": "parallel", "J_meV": -0.18}]}, "ground_state": {"method": "r²SCAN+U", "program": "dft", "energy_above_hull_meV_per_atom": 78, "magnetic_order": "antiferromagnetic"}, "notes_on_the_results": {"notes": ["Some of its fitted couplings may be false, so none of these values can be relied on.", "They are fitted to E = −Σ J e·e over pairs of unit vectors, so a positive J favours parallel spins. There are 5 couplings, out to 7.8 Å, which take in those of longer bonds. The fit misses the energies by 0.00 meV per spin, where those energies span 1.4 meV per spin.", "All of one atom's couplings add up to: Cr +1.53 meV. In such a sum each counts as positive where it favours this order. In the model, parallel spins lie 1.2 meV per spin above this order, with the structure held.", "Cooled in UppASD, the model ends in a spiral or canted state, 0.04 meV per spin below this order. That gain is 4.8% of the cooled state's energy. In that state the Cr–Cr pairs at 5.49 Å that are opposed in this order have a mean cosine of −0.67, and the Cr–Cr pairs at 7.77 Å that are parallel in this order have a mean cosine of +0.44.", "In a classical Monte Carlo (UppASD) the cooled state orders at 2.5 K, against 6.2 K in mean field. Since that state isn't the collinear order that was calculated, neither of its temperatures is given as a value. In one direction its order has next to no stiffness, since its layers or chains are hardly coupled or since couplings cancel, and a lone layer or chain of such spins never quite orders. So the Monte Carlo's figure is only an estimate: the temperature at which the order spreads across the finite sample that was simulated, or across one of its layers. Whether and where the real crystal orders would depend on its anisotropy and on quantum fluctuations, which are left out.", "The fit has strong couplings of opposite signs at about 7.8 Å. They may stand in for a longer bond that it lacks, in which case its ordering temperature and magnons may be far off.", "The remaining notes are on the crystal's structure and ground state.", "The crystal's relaxation began in space group Fm-3m with 8 atoms in the primitive cell, and didn't keep that symmetry.", "The crystal lies 78 meV per atom above another structure of this formula, one from our own calculations in space group P-1."]}, "run_times": {"this_property": ["r²SCAN+U single point, 4 runs (spin-polarised): from 22 s (16 atoms, 72 k-points) to 58 s (32 atoms, 36 k-points) on 4 vCPUs (AMD EPYC), summing to 2.6 min.", "r²SCAN+U single point, 10 runs (32 atoms, spin-polarised): from 15 s (36 k-points) to 27 s (48 k-points) on 16 vCPUs (AMD EPYC), summing to 3.4 min.", "UppASD, classical Heisenberg Monte Carlo temperature scan with the model's ground state (2 spins and 16 couplings per cell, supercells of some thousands of spins): 51 s on 16 vCPUs (AMD EPYC).", "Together these used 78 vCPU-minutes."]}}